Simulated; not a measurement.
{"formula": "Sc3Zr3FeSb2", "space_group": "P-62m", "property": "magnetocrystalline anisotropy and orbital moments", "method": {"name": "r²SCAN with spin–orbit coupling, in the projected form, by second variation, summed by tetrahedra", "program": "dft", "known_error": "On 20 ferromagnetic metals in our tests, given their measured structures and orders, it had the measured easy direction for 16 and the anisotropy constant within a factor of two for 10, but another order can reverse its sign. r²SCAN has no unique form for spins that can tilt. On 60 random magnets with small cells, in the DFT code but with smearing, older PAW data and coarser k-meshes, the spin–orbit part in its multicollinear form, which we trust less, differed from the projected form's by a median of 21%, and had the other sign for 6. In the projected form, second variation came within 10% of self-consistent runs for 56 of the 58 of those that had both."}, "notes": ["The anisotropy is for 0 K, and includes the dipolar energy. We haven't tested the orbital moments against measurements.", "The remaining notes are on the crystal's structure and ground state.", "r²SCAN puts the magnetic metals Cr, Fe and Co too low in energy beside many of their compounds, so one that has been made can seem unstable, most of all where that element is among its competing phases.", "r²SCAN can give a metal moments that are too large, or that the real one lacks, and can choose the wrong order."], "values": {"anisotropy_constant_MJ_per_m3": -0.34, "anisotropy_energy_meV_per_magnetic_atom": -0.43, "easy_plane_at_right_angles_to": "c", "direction_is_clear_of_the_k_point_error": true, "spin_magnetisation_T": 0.18, "orbital_moments_μB": {"spins along c": {"Sc": -0.002, "Fe": 0.031}, "spins along a": {"Sc": 0.0, "Fe": 0.036}}}, "structure": {"cell": {"a": 7.689, "c": 3.901}, "sites": [["Sc", "3f", 0.4001, 0, 0], ["Zr", "3g", 0.7675, 0, 0.5], ["Fe", "1a", 0, 0, 0], ["Sb", "2d", "1/3", "2/3", 0.5]], "relaxed_in": "r²SCAN", "starting_structure": "a calculated one from the Open Quantum Materials Database"}, "ground_state": {"method": "r²SCAN", "program": "dft", "energy_above_hull_meV_per_atom": 51, "magnetic_order": "ferromagnetic"}, "notes_on_the_results": {"notes": ["Spin–orbit coupling is added to the collinear state by second variation. In r²SCAN the spin moments within atomic spheres are Sc 0.15, Fe 2.23 μB.", "The spins lie in the plane at right angles to c. Along c they cost 0.43 meV per magnetic atom more, so K = −0.344 MJ/m³, to within about 0.015 from the k-points and how they are summed.", "In meV per magnetic atom, the energy along a less that along c is made of −0.397 from spin–orbit coupling in second variation with smearing, −0.037 from removing the smearing and +0.005 from the dipolar fields between the atoms (without a sample's shape). Half the change in each element's spin–orbit energy is Sc +0.017, Zr −0.054, Fe −0.260, Sb −0.081. That splits what two elements cause together equally between them, and would add up to the first part if second order were exact.", "Orbital moments are means over a site's atoms, projected on orthogonalised (Löwdin) atomic orbitals, in second variation, and positive where parallel to the atom's spin.", "The anisotropy field 2|K|/M would be 4.8 T, but no field, magnetic hardness or energy product is given as a value where μ₀M is under 0.2 T.", "The dipolar part is summed over the spin density of the run without spin–orbit coupling. It leaves out each atom's field on itself, taking an atom to be all the points that lie nearest to it.", "In its projected form, r²SCAN sees the spin density only along the direction that is being tested, so a tilt of the spins away from that direction has no exchange field.", "The finest k-mesh has 2,000 points. The directions' energies are summed on it by tetrahedra, which have no smearing but converge more slowly with the k-mesh. The density, the spin and orbital moments and the elements' shares have a Gaussian smearing of 0.1 eV. The PAW data and the cutoff, of 561 eV, are the defaults of the DFT code."]}, "run_times": {"this_property": ["r²SCAN single point (9 atoms, 250 k-points, spin-polarised): 70 s on 4 vCPUs (Intel Xeon).", "NumPy and SciPy, dipolar sum over the spin density: 12 s on 4 vCPUs (Intel Xeon).", "r²SCAN single point with force-theorem magnetic anisotropy, continued from the converged state (9 atoms, 250 k-points, 2,000-point k-mesh for the non-self-consistent bands, spin-polarised): 8.2 min on 4 vCPUs (Intel Xeon).", "Together these used 38 vCPU-minutes."]}}